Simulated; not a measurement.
{"formula": "CuMgF6", "space_group": "R-3", "property": "band gap", "method": {"name": "HSE06, without phonons or spin–orbit coupling", "program": "dft", "known_error": "In our tests on 44 magnetic insulators of 3d metals, HSE06 missed the measured gap, mostly an edge of absorption, by 0.7 eV on average, and was usually too wide."}, "notes": ["Whether the gap is direct is judged in the zone of the magnetic cell, which is twice as large as the crystal's primitive cell and folds its bands.", "HSE06 can hold up moments and open a false gap in a compound of more than divalent copper that is really a metal.", "The remaining notes are on the crystal's structure and ground state.", "r²SCAN can choose the wrong magnetic order, or give one to a crystal that really has none."], "caution": "The crystal's structure or ground state is in some doubt; see the notes after the results.", "structure": {"cell": {"a": 4.874, "c": 13.169}, "sites": [["Cu", "3a", 0, 0, 0], ["Mg", "3b", 0, 0, 0.5], ["F", "18f", 0.0201, 0.3714, 0.7469]], "relaxed_in": "r²SCAN", "starting_structure": "a calculated one from the Alexandria database"}, "values": {"band_gap_eV": 1.89, "gap_type": "indirect", "least_direct_gap_eV": 1.94, "sizes_of_the_largest_moments_within_atomic_spheres_μB": {"Cu": 0.6, "F": 0.19}}, "ground_state": {"method": "r²SCAN", "program": "dft", "energy_above_hull_meV_per_atom": 86, "band_gap_eV": 0.47, "magnetic_order": "antiferromagnetic"}, "notes_on_the_results": {"notes": ["The remaining notes are on the crystal's structure and ground state.", "A distortion to a lower symmetry strains the crystal by up to 3.0% and shifts atoms by up to 0.04 Å, which is averaged out in the structure that is given."]}, "run_times": {"this_property": ["HSE06 single point with band energies (16 atoms, 48 k-points, bands at 6 k-points, spin-polarised): 36 s on 16 vCPUs (AMD EPYC)."]}}